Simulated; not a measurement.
{"formula": "CsPbI2Br", "space_group": "Pnma", "property": "relaxed structure and ground state", "method": {"name": "r²SCAN", "program": "VASP 6.6.1", "in_general": "The crystal is relaxed with density functional theory in VASP, a plane-wave PAW code, using r²SCAN, a meta-GGA functional, with spin. DFT starts from a learned potential's guess (PET-MAD or PET-OMat) where that lies near the starting structure, and from the starting structure too where the guess goes far. A few collinear magnetic orders are tried wherever a moment survives, and the relaxation keeps the starting symmetry unless such an order lowers it. All this is at 0 K, for perfectly ordered crystals, without zero-point energy, spin–orbit coupling, a Hubbard U or long-range dispersion forces. VASP gives the energies, forces and stresses, and our own optimiser moves the atoms and the cell, with the stress corrected for the finite cutoff.", "caveats": ["Spin–orbit coupling, which is left out, may narrow this gap. In our tests on 186 insulators with lead, pooled over methods from PBE and r²SCAN to hybrids and G₀W₀, it took 0.3 eV off the gap in the median, and up to 1.4.", "The real perovskite has I and Br mixed. This is an ordered model of it."]}, "values": {"volume_Å3_per_atom": 46.02, "density_g_per_cm3": 4.86, "formation_energy_eV_per_atom": -1.295, "cohesive_energy_eV_per_atom": 2.76, "band_gap_eV": 2.18, "least_direct_gap_eV": 2.18, "magnetic_order": "none"}, "structure": {"cell": {"a": 9.03, "b": 11.715, "c": 8.7}, "sites": [["Cs", "4c", 0.0746, 0.25, 0.5068], ["Pb", "4a", 0, 0, 0], ["I", "8d", 0.206, 0.546, 0.7028], ["Br", "4c", 0.4791, 0.25, 0.5828]], "relaxed_in": "r²SCAN", "starting_structure": "a guess, made by putting Br on a third of the I sites of the black orthorhombic CsPbI3 from the Crystallography Open Database", "before_relaxation": {"space_group": "Pnma", "cell": {"a": 8.708, "b": 12.264, "c": 8.427}, "sites": [["Cs", "4c", 0.0616, 0.25, 0.4799], ["Pb", "4a", 0, 0, 0], ["I", "8d", 0.1987, 0.5327, 0.6955], ["Br", "4c", 0.497, 0.25, 0.5646]]}}, "notes_on_the_results": {"notes": ["Relaxed CsPbI₂Br: space group Pnma, 20 atoms in the primitive cell, 46.02 Å³ per atom, 4.86 g/cm³", "Neighbours: Cs has 2 Br at 3.67 and 3.71 Å and 6 I (2 at 3.93, 2 at 4.04 and 2 at 4.08 Å). Pb has 2 Br at 3.02 Å and 4 I at 3.23 Å [PbBr₂I₄ octahedron]. I has 2 Pb at 3.23 Å (152° apart) and 3 Cs (1 at 3.93, 1 at 4.04 and 1 at 4.08 Å). Br has 2 Pb at 3.02 Å (151° apart) and 2 Cs at 3.67 and 3.71 Å.", "DFT ends in this structure both from the starting structure and from a learned potential's guess.", "Formation energy: −1.295 eV per atom, from bcc Cs (space group Im-3m), fcc Pb (space group Fm-3m), solid I₂ (space group Cmce) and solid Br₂ (space group Cmce).", "Magnetism: no moments survive from a start with parallel spins.", "Band gap (r²SCAN): 2.18 eV, direct, at Γ. Spin–orbit coupling, which is left out, may narrow this gap. In our tests on 186 insulators with lead, pooled over methods from PBE and r²SCAN to hybrids and G₀W₀, it took 0.3 eV off the gap in the median, and up to 1.4."]}, "run_times": {"this_calculation": ["The learned potential PET-MAD, first guess at the structure, which DFT may not use (20 atoms): 11 s on 4 vCPUs (AMD EPYC).", "VASP, r²SCAN single point, 2 runs (20 atoms, 8 k-points, spin-polarised, light settings): 13 min each on 4 vCPUs (AMD EPYC).", "The learned potential PET-OMat, finite-difference Hessian to precondition DFT's relaxation, 3 runs (20 atoms): 9 s each on 4 vCPUs (AMD EPYC), summing to 27 s.", "VASP, r²SCAN relaxation, 3 runs (20 atoms): from 12 min (4 k-points, 8 steps) to 20 min (24 k-points, 3 steps) on 16 vCPUs, summing to 46 min.", "VASP, r²SCAN single point with band energies (20 atoms, 18 k-points, bands at 51 k-points): 13 min on 16 vCPUs (AMD EPYC).", "Together these used 17 vCPU-hours."]}}